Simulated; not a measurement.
{"formula": "CaMnMo2O8", "space_group": "I-4m2", "property": "magnetic ground state among collinear orders", "method": {"name": "r²SCAN+U (U = 1.7 eV on Mn and 2.7 eV on Mo)", "program": "dft", "known_error": "On oxides and halides with a U in our tests, it told rightly whether a magnet has a net moment or is an antiferromagnet in 158 of 184, missed measured ordered moments by 0.3 μB on average, and gave an order to 10 of 11 that really have none. Its competing phases and elements may have used any of our builds. Put on one zero, their energies agreed within 0.13 meV per atom in nine of ten, but about one magnetic run in fifty ended in another state."}, "notes": ["The moments are spins alone, and a site's is that within a sphere whose radius is about 0.4 of its atom's shortest bond.", "In our tests on oxides of divalent Mn or Ni, the gap in r²SCAN with a U was mostly too narrow, by up to 1.8 eV."], "caution": "Some of these results are doubtful; see the notes after them.", "values": {"magnetic_order": "antiferromagnetic", "kind_of_order_is_decided_in_this_method": true, "net_moment_μB_per_formula_unit": 0.0, "site_moments_μB": {"Mn": [4.36, -4.36]}, "list_of_orders": [{"order": "the ground state's order (spins opposed in all of the Mn–Mn pairs at 6.04 Å, none at 6.59 Å and none at 7.15 Å)", "energy_meV_per_magnetic_atom": -1.5}, {"order": "spins opposed in half of the Mn–Mn pairs at 6.04 Å, all at 6.59 Å and all at 7.15 Å", "energy_meV_per_magnetic_atom": -0.9}, {"order": "spins opposed in half of the Mn–Mn pairs at 6.04 Å, none at 6.59 Å and all at 7.15 Å", "energy_meV_per_magnetic_atom": -0.9}, {"order": "spins opposed in half of the Mn–Mn pairs at 6.04 Å, all at 6.59 Å and half at 7.15 Å", "energy_meV_per_magnetic_atom": -0.8}, {"order": "parallel spins", "energy_meV_per_magnetic_atom": 0}]}, "structure": {"cell": {"a": 7.15, "c": 6.593}, "sites": [["Ca", "2a", 0, 0, 0], ["Mn", "2c", 0, 0.5, 0.25], ["Mo", "2b", 0, 0, 0.5], ["Mo", "2d", 0, 0.5, 0.75], ["O", "8i", 0.1978, 0, 0.6625], ["O", "8i", 0.3074, 0, 0.0839]], "relaxed_in": "r²SCAN+U (U = 1.7 eV on Mn and 2.7 eV on Mo)", "starting_structure": "a calculated one from the Alexandria database"}, "ground_state": {"method": "r²SCAN+U", "program": "dft", "energy_above_hull_meV_per_atom": 82}, "notes_on_the_results": {"notes": ["By their coarse meshes of k-points, the list's energies can be several meV off.", "Spins are opposed in all of the Mn–Mn pairs at 6.04 Å and in none at 6.59 Å. The spins form alternating (100) layers, 3.6 Å apart. With its spins parallel, the net moment is 5.00 μB per formula unit, which counts the spin outside the spheres too.", "This is the lowest state found from five collinear starts. The list's distances and energies, per Mn, are from rougher runs with fewer k-points, on the structure relaxed from parallel spins. With the full k-points, and relaxed only where that promised a gain, this state lies 1.5 meV per Mn below parallel spins. Relaxing this order promised next to no gain, so its structure is the one to which the parallel start relaxed."]}}